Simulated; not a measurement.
{"formula": "Y4Au3In", "space_group": "P4/mmm", "property": "optical response and colour of a metal", "method": {"name": "r²SCAN", "program": "dft", "known_error": "In our tests on 21 metals, its reflectance near 633 nm missed the measured one by 4 percentage points in the median, but by 19 to 28 in copper, TiN and AuAl₂, and in an earlier test by 38 in VN."}, "notes": ["The spectrum is that of independent particles, without local fields or spin–orbit coupling. The free electrons' damping isn't calculated, but taken as 0.1 eV. The transitions between bands are smeared by 0.1 eV, and their lifetimes, which would smooth peaks and dips, are left out.", "A reflectance is a flat surface's at normal incidence, and the colour is that of its mirror reflection in daylight. They and ε are means over polarisations. The film is free-standing and has that mean ε, and the sunlight is AM1.5G. The sphere is far smaller than the wavelength, and a value for a range is a mean over photon energy.", "r²SCAN puts the filled d bands of Au too high, so any transitions from them begin too low, in a true metal by some tenths of an eV.", "The lowest plasmon is taken as the first energy at which ε₁ rises through zero with an ε₂ under 2, or under 5 if that zero is sharp. The strongest peak of energy loss can lie far higher. Over 8 eV ε₁ often grazes zero, so the plasmon can be many eV wide, and another zero could have counted. Its energy hasn't been tested against measurement."], "values": {"unscreened_plasma_energy_of_free_electrons_eV": 3.99, "least_unscreened_plasma_energy_over_polarisations_eV": 3.77, "polarisation_of_plasmon_and_onset": "none, as they are those of the mean ε", "lowest_plasmon_eV": 12.0, "interband_onset_eV": null, "reflectance_percent": {"450 nm": 41, "550 nm": 42, "633 nm": 45, "650 nm": 45}, "permittivity_at_633_nm": {"ε1": -0.64, "ε2": 11}, "interband_ε2": {"0.5 eV": 79, "0.75 eV": 37, "1 eV": 22, "1.25 eV": 14, "1.5 eV": 12, "2 eV": 11, "3 eV": 9.5, "5 eV": 6.2}, "plasmonic_quality_−ε1/ε2_at_633_nm": 0.06, "colour_CIELAB": {"L*": 71, "a*": 1, "b*": 2, "C*": 3}, "sunlight_absorbed_by_an_opaque_piece_percent": 44, "daylight_through_a_10_nm_film_percent": 39, "width_of_hyperbolic_range_eV": 0.0, "absorption_of_a_small_sphere_in_water_um2_per_um3": {"400 to 700 nm": 22, "700 to 1350 nm": 8.9}, "mean_interband_ε2_from_800_to_2500_nm": 28}, "structure": {"cell": {"a": 5.11, "c": 7.346}, "sites": [["Y", "4i", 0, 0.5, 0.2407], ["Au", "1a", 0, 0, 0], ["Au", "1b", 0, 0, 0.5], ["Au", "1c", 0.5, 0.5, 0], ["In", "1d", 0.5, 0.5, 0.5]], "relaxed_in": "r²SCAN", "starting_structure": "a calculated one from the Alexandria database"}, "ground_state": {"method": "r²SCAN", "program": "dft", "energy_above_hull_meV_per_atom": 57, "magnetic_order": "none"}, "notes_on_the_results": {"notes": ["The free electrons' plasma energy is 3.99 eV (4.1 across c and 3.8 along c). The mean ε₁ first rises through zero at 2.13 eV, but with an ε₂ of 11 that is too damped to count as a plasmon. The lowest zero that is sharp, or has little loss, is the plasmon at 12.00 eV.", "Up to 8 eV, the mean ε₂ of the transitions between bands has a local peak of 7.5 at 5.5 eV. It is already over 1 at 0.3 eV, the lowest energy that is looked at, so no onset is given. A clear window, in which it stays under 1 just above the plasmon, is looked for only where the plasmon lies under 5 eV.", "Between 0.5 and 5 eV, a small sphere of it in water absorbs with its most prominent peak at 4.40 eV, where its cross-section for each volume is 62 μm² per μm³ and ε is −0.35 + 5.7i for the polarisation that absorbs most. The sphere's plasmon needs ε₁ near −3.5 and a small ε₂.", "From 3.49 eV to 3.65 eV, ε₁ is negative for one polarisation and positive for another, and that is the widest of several such stretches. But to count as hyperbolic it has to be larger in size than ε₂ in both, and no such range is 0.05 eV wide. Within that stretch it comes nearest at 3.55 eV, where ε is 0.40 + 9.8i across c and −0.43 + 9.8i along c."]}, "run_times": {"this_property": ["r²SCAN single point with independent-particle optics (8 atoms, 294 k-points, 147-point k-mesh for the optics, 132 bands, k·p interpolation between the k-points): 57 s on 4 vCPUs (AMD EPYC)."]}}